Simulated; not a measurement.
{"film": "CoAl", "face": "CoAl(110)", "precursor": "Co(iPr-amd)2", "co_reactants": ["Al(CH3)3", "H2"], "abbreviations": {"HiPr-amd": "N,N'-diisopropylacetamidine, C8H18N2", "iPr-amd": "N,N'-diisopropylacetamidinate, C8H17N2"}, "about": "A calculated cycle of thermal atomic layer deposition (ALD), in growth on one face of the film itself, so it says nothing of nucleation on another material. Its values are calculated, and use a measurement only where they say so. The precursor and the process may never have been tried, and volatility wasn't calculated. * marks an adsorbed species, (g) a gas and (s) a solid. Formulas show which atoms are joined, and no multiple bonds.", "caveat": "In rev-vdW-DF2's tests of this slab with Cl, CO and an adatom, a finer k-mesh than the energies' moved an energy of adsorption by up to 0.02 eV (0.8%), a wider cell (where the site was the same) by 0.006 eV (0.3%), and more held layers by 0.04 eV (1.9%), where the percentages are of those energies' mean size. The clean slab has no moment in rev-vdW-DF2, but r²SCAN+rVV10 has a magnetic state that is 41 meV an atom lower, which isn't used.", "series": ["Thermal ALD on CoAl(110) with Al(CH3)3 and then H2, in which the metal's precursor changes", "Thermal ALD on CoAl(110) from Co(iPr-amd)2, in which the co-reactant changes", "Thermal ALD from Co(iPr-amd)2 and Al(CH3)3 and then H2, in which the film or its face changes"], "conditions": "Co(iPr-amd)2 at 10 Pa for 2 s, then Al(CH3)3 at 100 Pa for 10 s, then H2 at 100 Pa for 10 s, each followed by 5 s in vacuum. Single Al(CH3)3 units are in equilibrium with larger molecules, which are taken to land as such units with no barrier.", "method": {"slab": "The slab was cut from the crystal at rev-vdW-DF2's lattice (a = 2.839 Å), and is 6.2 Å thick, with its lowest 50% of atoms held and Al and Co outermost. It's the face that NiAl and RhAl have lowest in rev-vdW-DF2, and its surface energy is 5% above that of CoAl's own lowest, (210), at the middle of the film's range of chemical potentials.", "dft": "Plane-wave PAW DFT in our DFT code. Each adsorbed fragment and each step was calculated alone on a slab about 11 to 14 Å wide. Learned potentials proposed poses and paths, and rev-vdW-DF2 gave the structures and the adsorbates' harmonic vibrations. r²SCAN+rVV10, optB88-vdW and RPBE are single points on those. optB88-vdW is close kin to rev-vdW-DF2, so their agreement shows little. RPBE has no dispersion, and can leave a molecule unbound on those structures, which acts as a false barrier to its landing, so its kinetics means little for bulky precursors. r²SCAN+rVV10 would make this slab a magnet, so for states with a moment it ran without spin, and rev-vdW-DF2's change with spin was added. ", "network": "The steps were listed by rule: the loss of each ligand, the scissions of small fragments, chosen transfers of H and of ligands, and the ways to volatile products. A step outside that list may be faster. A metal complex or silane that any of our cycles doses is taken only in the pose in which it lands, even where a step makes it on the face. Some have a form that is lower by 0.2 to about 2 eV, so such a step can be far too slow. A larger ligand breaks down only by the one or two routes that a rough search with the learned potential PET-MAD found easiest, and takes H in one order. That choice matters: for one Ru precursor, adding other cycles' carbon fragments cut the growth 7 to 600 times, and the precursor's own deposition thousands of times. The co-reactant by itself runs on all this cycle's steps, which depend on the precursor's ligands, so its own deposit, and whether growth counts as self-limited, can differ greatly between cycles on one face.", "rates": "Harmonic transition-state theory, on the adsorbates' own modes less a saddle's lowest, with those under 50 cm⁻¹ raised to that, and ideal gases with their full entropy. There's no tunnelling, and equivalent paths count once. Diffusion and a molecule's landing in its adsorbed state are assumed to have no barrier. An atom joins or leaves a solid, with no barrier, as a bare adatom. On a flat face a lone one usually lies well above the solid, so the last ligand may leave more easily at a real step or island. A metal atom can also do so with one of the face's O, as at a kink, and in a further run with one halogen. Either can give etching, which may or may not be real. Where DFT's layers of a compound film's own elements, or of Al or Zn, gather into islands, atoms also pass straight between those and the solids, which can speed etching as well as growth, though a step's values are a lone adatom's. Other atoms first have to leave theirs.", "simulation": "Our own mean-field rate equations, with 15 sites a nm² and nothing fitted to measurements, ran from the clean face for up to 100 cycles. Residues can go on building up for thousands, so even a growth that isn't marked as still changing may later fall, or stop. By-products never return, one with a metal, Si or B but no C or H leaves no faster than its vapour pressure in that functional allows (where it isn't also a reactant, and the calculated solids and 100 Pa of O2 can make it up; RPBE's is often many powers of ten above the others', and can give false etching), and the face keeps its structure. In a cycle, residues stay on top and block the face, and a solid that their chemical potentials favour is only noted. The precursor was also run by itself, on the steps that all its cycles on this face share, and once more with its metal's carbides, nitrides, oxides and phosphides free to grow and one atomic layer of the film within reach. Any carbon of its own can also become graphite, with no barrier, in a third such run, and in no other. In those three its own O, and its N except on a nitride, are crowded as its other fragments are. No other solid has a surface of its own, so the model can miss the growth of an oxide that ends a real window. The cycles ended sooner only where they repeated exactly, or were very slow to integrate. Any others are marked as still changing if their deposit varied by over 5% plus 0.005 atoms a nm² in the last 30, unless they swing. A swing's mean can depend on the time steps. The metal and each calculated compound of the film's two elements can grow, with no barrier to nucleation or to mixing, though a bare metal atom reaches a compound only through its pure solid, and one atomic layer of the earlier film can react in each cycle, or in the whole of a reactant's run by itself. Many windows rest on that depth. Bare foreign adatoms that are under 1e-20 a site name no solid, unless the face also holds islands of them, or bare carbon chains.", "crowding": "A fragment's binding weakens as in DFT's layers of it, or of one with the same two or more atoms other than H, and steeply beyond the densest, which a small cell can make too sharp for a large ligand. Any other, and NH3, is raised by the layer's spreading pressure times its van der Waals footprint, and if it's volatile by at most its binding. Any attraction in DFT's layers is left out, unless single atoms gather into islands. A gas with a calculated vapour pressure counts as volatile above 1e-4 Pa, a sharp switch that can itself start or stop the growth. Only this cycle's own layers lend their curves, so another cycle on this face may crowd the same fragment differently. A molecule that may lie on top of the layer takes almost no room, so one that evaporates slowly can pile up past a layer. A metal complex's saddle is raised as its reactants are, and any other by the mean of its two sides. There are no hydrogen bonds between unlike species, so NH3 and H2O are hindered too much. In 5678 of our rev-vdW-DF2 calculations of a fragment or a saddle in a layer of another, made after this rule was chosen, the mean rise was 0.52 eV, and 0.80 eV by this rule, whose mean error was 0.50 eV (77% of the rises' mean size). 40% of those layers were of O, CO, Cl or F, and 75% on pure metals. A full layer can jam, since a step's products need their whole size in it, which can give a false lack of growth. Growth can be very sensitive to those sizes: making one residue 7% smaller cut one cycle's a hundredfold, and giving fragments that differ only in H their own sizes, in place of one, moved some onsets by over 200 K, in several functionals alike. The model also assumes that H crowds only H, that bare metal atoms crowd only each other, that a co-reactant's own O, N, halogen, Si, B, Al or Zn species crowd only each other (but for O beside a halide or oxide precursor), and that all the rest crowd each other. In DFT's layers those groups do crowd each other. The assumption stands in for a real layer's defects and for reactions on top of it, so the groups' amounts can add up to more than a real face holds. One further run has a single group. Where a layer was calculated in two cells, and its lone fragment binds more strongly in the wider one than in the narrower, that gain is left out, as is any smaller repulsion."}, "checks_against_measurements": ["This model missed our pass mark against published processes (70% of each outcome right, and temperatures within 50 K, better than guessing their median and 75% in order). So did an earlier version, whose cases guided its changes. It ran at its own doses, on flat faces, and is fitted to no case, but wasn't built blind to any. Growth counted, self-limited or not, at any temperature that the paper tried, unless one foreign solid stayed favoured. The figures are rev-vdW-DF2's. Its new cases are too few for a pass. Of 6 processes that grew the metal, it grew it in 3, but all of those are just old cases with one more dose. In 6 that grew an oxide or a nitride, it grew no metal, but nothing else either. For 7 precursors, its temperatures of decomposition were a mean 219 K from the published ones (42% of the absolute temperature; +162 K with its sign), or 120 K (23%; +40 K) if their carbon can become graphite, against 85 K for guessing their median. Many of the published ones are only upper bounds, and one is disputed. On the old cases, which are no test of the changes, it grew the metal in 19 of the 24 that did (RPBE in 4, and rev-vdW-DF2 in 2 if every adsorbate crowds every other), and wrongly in 3 of the 11 that didn't. It was off by 78 K (16%; +58 K) in 18 lowest reported temperatures of growth, against 47 K for guessing, and by 267 K (50%; +255 K) in 8 of decomposition, or 126 K (24%; +37 K) with graphite, against 86 K. Temperatures outside 50 to 650 °C count as those ends, and without graphite 9 of the 15 precursors didn't decompose below 650 °C. Most of the processes that grew the metal burn the ligands of Ru, Rh or Ir, and none confirms the model's growth from a chloride, or of a silicide or an aluminide.", "Against the tabulated enthalpies of 26 whole reactions of 12 precursors (halides, carbonyls and RuO₄), for each molecule of precursor, the mean absolute error was 1.57 eV (47% of the mean size) in rev-vdW-DF2, 1.59 (47%) in r²SCAN+rVV10, 1.94 (57%) in optB88-vdW and 1.76 (52%) in RPBE. Every one was too far uphill in every method, so the methods' spread doesn't show this error. VASP repeated three of them in all but RPBE, and was a further 0.05 to 0.36 eV uphill (2% to 13% of the error). In rev-vdW-DF2, 93 differences between them of over 0.3 eV (5.1 on average) were 15% off, and 95% had the right sign. So rev-vdW-DF2 missed our pass mark (0.5 eV and 15%). For 3 that burn two precursors' ligands, the mean absolute error was 5.53 eV (8.9% of the mean size) in rev-vdW-DF2, 4.46 (7.1%) in r²SCAN+rVV10, 5.67 (9.1%) in optB88-vdW and 4.88 (7.8%) in RPBE. So rev-vdW-DF2 missed our pass mark (the same).", "Against 15 barriers of small molecules on Ru, Rh, Ir and NiAl, derived from measurements (three are those of functionals that match molecular beams, one of them RPBE), the mean absolute error was 0.41 eV (46% of the mean size) in rev-vdW-DF2, 0.50 (55%) in r²SCAN+rVV10, 0.35 (39%) in optB88-vdW and 0.16 (18%) in RPBE. On average rev-vdW-DF2 put the 7 from the gas 0.56 eV (77%) too low, the 5 splittings on the surface 0.29 eV (31%) too low and the 3 recombinations 0.28 eV (22%) too high. In rev-vdW-DF2, 29 differences between them of over 0.2 eV (0.87 on average) were 58% off, and 86% had the right sign. So rev-vdW-DF2 missed our pass mark (0.2 eV and 25%, with differences under 50% off and 85% right in sign). RPBE met it. Trends between faces are barely tested. No measured case had a halogen, a precursor or a large ligand, or was on Mo or a silicide.", "Against 9 binding energies of H, O and small molecules on Ru, Rh and Ir, derived from measurements, the mean absolute error was 0.33 eV (29% of the mean size) in rev-vdW-DF2, 0.49 (43%) in r²SCAN+rVV10, 0.33 (29%) in optB88-vdW and 0.29 (25%) in RPBE. In rev-vdW-DF2, all of them were too strong. RPBE's error is mostly that of NH₃ and two alkanes, which it binds too weakly or not at all. In rev-vdW-DF2, 7 differences between them of over 0.2 eV (0.61 on average) were 25% off, and 100% had the right sign. So rev-vdW-DF2 missed our pass mark (0.2 eV and 25%, with differences under 50% off and 85% right in sign). Trends between faces are barely tested. No measured case had a halogen, a precursor or a large ligand, or was on Mo or a compound."], "this_network": {"fragments": 78, "steps": {"with a saddle": 109, "with no saddle on their lowest proposed path": 4, "with an estimated top": 2}, "layers": 15}, "how_steps_are_given": "Each functional's list is the reaction energy and the barrier (electronic, in eV), and log10 of the rate constant per second at 200, 300 and 400 °C. All are for the bare face, and count from reactants that lie apart, so crowding changes them. A rate is the constant times each reactant's coverage, and a landing's is for one site at its dose's pressure. The bonds and the prefactor are rev-vdW-DF2's, and the prefactor goes with the electronic barrier at 300 °C. The lists of fastest steps rank only scissions, chosen transfers and desorption, and not additions or most other reverse steps, which may be faster.", "cycle": {"simulation": "rev-vdW-DF2's at 325 °C", "outcome": "self-limited growth, off the film's composition, with solid Al4C3 favoured", "its last cycle's balance for each Co atom, to two figures, without traces but with side reactions, which an endless supply of gas can make huge": "Co(iPr-amd)2(g) + 24 Al(CH3)3(g) + 6.6 H2(g) → 0.022 Co2Al5(s) + 0.48 Co2Al9(s) + 19 Al(s) + 0.5 AlH2(iPr-amd)(g) + 9.2 CH3CHCH2(g) + 0.65 CH3CN(g) + 3.6 C2H4(g) + 0.19 C2H2(g) + 2.3 HCN(g) + 44 CH4(g)", "doubt": "For its gases to leave at 325 °C, the model's crowding has to weaken their binding: AlH2(iPr-amd)'s by at least 1.6 eV. On a real face they may stay, or react in another way.", "route": "One closed route along that cycle's net flows, for one unit of Co2Al9. Others run beside it, so its net reaction needn't be the balance. This route uses up Al in the dose of Al(CH3)3, unlike the simulated dose as a whole, which gains it.", "net": {"reaction": "2 Co(iPr-amd)2(g) + 11 Al(CH3)3(g) + 19/2 H2(g) → Co2Al9(s) + 2 AlH2(iPr-amd)(g) + 6 CH3CHCH2(g) + 4 HCN(g) + 27 CH4(g)", "electronic energy, and free energy at 200, 300 and 400 °C with each gas at 1 bar, in eV": {"rev-vdW-DF2": [-14.04, -21.96, -23.73, -25.4], "r²SCAN+rVV10": [-12.54, -20.46, -22.23, -23.9], "optB88-vdW": [-12.62, -20.54, -22.31, -23.98], "RPBE": [-16.55, -24.47, -26.24, -27.91]}, "agreement": "The functionals agree on the sign at 300 °C, where they differ by up to 4.01 eV, or 17% of its mean size.", "by_other_methods": {"about": "Enthalpy at 298 K, partly from measurement. The gases and the solid's free atoms are in each method, in Gaussians, with rev-vdW-DF2's vibrations. The atoms condense by their elements' measured enthalpies of sublimation (CRC Handbook, 2000), and a compound forms from its elements in rev-vdW-DF2. It has no spin–orbit coupling, whose lowering of a heavy atom would put deposition further downhill. No rate or simulation uses it. Against the tabulated enthalpies of 12 reductions of gaseous halides and oxides by H₂, the mean absolute error was 0.46 eV (20% of the mean size) in ωB97M-V, 0.55 (23%) in ωB97M(2) and 0.35 (15%) in CCSD(T). So ωB97M-V missed our pass mark (0.5 eV and 15%). On the 26 reactions by which the slabs' methods were checked, the mean absolute error was 0.72 eV (21% of the mean size) in ωB97M-V, 0.85 (25%) in ωB97M(2) and 0.32 (9.4%) in CCSD(T). On the 3 that burn ligands, the mean absolute error was 1.68 eV (2.7% of the mean size) in ωB97M-V, 1.68 (2.7%) in ωB97M(2) and 0.32 (2.1%) in CCSD(T) (on the 1 that gave a value). No scored case had Rh or Ir. The double hybrid ωB97M(2) can break down on Ni and Co complexes: it gives 4.0 eV for Ni(CO)4 → Ni + 4 CO, over twice CCSD(T)'s 1.9. No scored case had Co.", "enthalpy_at_25_°C_eV": {"ωB97M-V": -11.2, "ωB97M(2)": -11.73}}}, "doses": [{"dose": "Co(iPr-amd)2", "sum": "2 Co(iPr-amd)2(g) + 11 Al* → Co2Al9(s) + 2 Al(iPr-amd)* + 17 H2(g) + 6 C2* + 4 CN*", "steps": [{"step": "Co(iPr-amd)2(g) → Co(iPr-amd)2*", "times": "2", "rev-vdW-DF2": [-2.75, 0.0, 3.6, 3.6, 3.6], "r²SCAN+rVV10": [-2.15, 0.0, 3.6, 3.6, 3.6], "optB88-vdW": [-2.95, 0.0, 3.6, 3.6, 3.6], "RPBE": [0.74, 0.74, -12.5, -11.1, -10.1]}, {"step": "Co(iPr-amd)2* → Co(CH3CH(CH2)NC(CH3)NCH(CH3)CH3)(iPr-amd)* + H*", "times": "2", "rev-vdW-DF2": [-1.08, 0.47, 5.8, 6.5, 7.0], "r²SCAN+rVV10": [-1.19, 9.4, 9.5, 9.6], "optB88-vdW": [-0.88, 0.77, 2.6, 3.9, 4.8], "RPBE": [-0.44, 1.42, -4.3, -1.8, -0.1], "bonds_at_the_saddle": "C–H 1.48 Å", "log10_prefactor": 10.7}, {"step": "Co(CH3CH(CH2)NC(CH3)NCH(CH3)CH3)(iPr-amd)* → Co(iPr-amd)* + CH3CH(CH2)NC(CH3)NCH(CH3)CH3*", "times": "2", "rev-vdW-DF2": [-0.95, 0.93, 2.8, 4.5, 5.7], "r²SCAN+rVV10": [0.73, 4.9, 6.2, 7.1], "optB88-vdW": [-0.77, 1.02, 1.8, 3.7, 5.0], "RPBE": [-1.05, 1.17, 0.2, 2.4, 3.9], "bonds_at_the_saddle": "Co–N 2.42 Å", "log10_prefactor": 12.7}, {"step": "Co(iPr-amd)* → Co* + iPr-amd*", "times": "2", "rev-vdW-DF2": [-0.01, 0.48, 7.7, 8.6, 9.3], "r²SCAN+rVV10": [0.7, 5.4, 6.8, 7.7], "optB88-vdW": [0.06, 0.45, 8.0, 8.9, 9.5], "RPBE": [0.39, 0.42, 8.0, 8.8, 9.4], "bonds_at_the_saddle": "Co–N 2.45 Å", "log10_prefactor": 12.9}, {"step": "Al* + iPr-amd* → Al(iPr-amd)*", "times": "2", "note": "Its top is the highest of several saddles.", "rev-vdW-DF2": [-0.89, 2.0, 4.1, 5.5], "r²SCAN+rVV10": [-0.9, 1.26, 0.3, 2.7, 4.3], "optB88-vdW": [-1.03, 1.03, 2.7, 4.7, 6.0], "RPBE": [-2.12, 0.82, 5.0, 6.5, 7.6], "bonds_at_the_saddle": "Al–N 2.78 Å", "log10_prefactor": 13.7}, {"step": "CH3CH(CH2)NC(CH3)NCH(CH3)CH3* → CH3CH(CH)NC(CH3)NCH(CH3)CH3* + H*", "times": "2", "rev-vdW-DF2": [-0.18, 0.38, 10.3, 10.9, 11.3], "r²SCAN+rVV10": [-0.18, 0.39, 10.2, 10.7, 11.1], "optB88-vdW": [0.42, 9.9, 10.5, 10.9], "RPBE": [0.43, 9.7, 10.4, 10.8], "bonds_at_the_saddle": "C–H 1.68 Å", "log10_prefactor": 14.2}, {"step": "CH3CH(CH)NC(CH3)NCH(CH3)CH3* → CH3CH(CH3)NC(CH3)N* + CH3CHCH*", "times": "2", "rev-vdW-DF2": [-0.6, 0.83, 5.7, 7.0, 8.0], "r²SCAN+rVV10": [-0.53, 0.9, 4.9, 6.4, 7.5], "optB88-vdW": [-0.66, 0.83, 5.6, 7.0, 8.0], "RPBE": [-1.08, 0.8, 5.9, 7.3, 8.2], "bonds_at_the_saddle": "C–N 2.12 Å", "log10_prefactor": 14.3}, {"step": "CH3CH(CH3)NC(CH3)N* → CH3CH(CH2)NC(CH3)N* + H*", "times": "2", "rev-vdW-DF2": [-0.48, 0.53, 7.6, 8.3, 8.9], "r²SCAN+rVV10": [-0.89, 10.0, 10.3, 10.5], "optB88-vdW": [-0.23, 0.72, 5.6, 6.7, 7.4], "RPBE": [0.87, 4.0, 5.4, 6.3], "bonds_at_the_saddle": "C–H 1.47 Å", "log10_prefactor": 13.0}, {"step": "CH3CH(CH2)NC(CH3)N* → CH3C(N)NCH(CH2)CH2* + H*", "times": "2", "rev-vdW-DF2": [0.0, 1.05, 3.4, 5.1, 6.3], "r²SCAN+rVV10": [1.0, 4.0, 5.6, 6.7], "optB88-vdW": [0.12, 1.17, 2.1, 4.1, 5.4], "RPBE": [0.28, 1.31, 0.6, 2.8, 4.3], "bonds_at_the_saddle": "C–H 1.52 Å", "log10_prefactor": 14.3}, {"step": "CH3C(N)NCH(CH2)CH2* → CH3C(N)NCH(CH)CH2* + H*", "times": "2", "rev-vdW-DF2": [0.47, 9.3, 10.0, 10.5], "r²SCAN+rVV10": [-0.15, 0.5, 8.9, 9.7, 10.3], "optB88-vdW": [-0.1, 0.52, 8.7, 9.5, 10.1], "RPBE": [-0.09, 0.52, 8.7, 9.5, 10.1], "bonds_at_the_saddle": "C–H 1.72 Å", "log10_prefactor": 14.1}, {"step": "CH3C(N)NCH(CH)CH2* → CH3C(N)N* + CH2CHCH*", "times": "2", "rev-vdW-DF2": [-0.43, 0.64, 7.1, 8.2, 9.0], "r²SCAN+rVV10": [-0.36, 0.66, 6.8, 8.0, 8.8], "optB88-vdW": [-0.46, 0.59, 7.6, 8.6, 9.3], "RPBE": [-0.61, 0.58, 7.7, 8.7, 9.4], "bonds_at_the_saddle": "C–N 2.10 Å", "log10_prefactor": 13.8}, {"step": "CH3C(N)N* → CH3CN* + N*", "times": "2", "rev-vdW-DF2": [-0.44, 1.26, 1.0, 3.2, 4.8], "r²SCAN+rVV10": [-0.68, 1.21, 3.7, 5.2], "optB88-vdW": [-0.37, 1.23, 1.3, 3.5, 5.1], "RPBE": [-0.32, 1.25, 1.0, 3.3, 4.9], "bonds_at_the_saddle": "C–N 2.03 Å", "log10_prefactor": 14.3}, {"step": "CH2CHCH* → CHCHCH* + H*", "times": "2", "rev-vdW-DF2": [-0.19, 0.41, 9.5, 10.1, 10.5], "r²SCAN+rVV10": [-0.3, 0.32, 10.5, 10.9, 11.2], "optB88-vdW": [-0.18, 0.43, 9.4, 10.0, 10.4], "RPBE": [0.07, 0.54, 8.2, 9.0, 9.6], "bonds_at_the_saddle": "C–H 1.64 Å", "log10_prefactor": 13.7}, {"step": "CH3CHCH* → CH3CHC* + H*", "times": "2", "rev-vdW-DF2": [-0.48, 0.35, 11.0, 11.5, 11.9], "r²SCAN+rVV10": [-0.59, 0.38, 10.8, 11.3, 11.7], "optB88-vdW": [-0.43, 0.36, 10.9, 11.5, 11.8], "RPBE": [-0.44, 11.4, 11.9, 12.2], "bonds_at_the_saddle": "C–H 1.56 Å", "log10_prefactor": 14.6}, {"step": "CHCHCH* → C2H2* + CH*", "times": "2", "rev-vdW-DF2": [-0.81, 0.38, 9.1, 9.8, 10.3], "r²SCAN+rVV10": [-1.02, 0.29, 10.0, 10.6, 11.0], "optB88-vdW": [-0.74, 0.45, 8.3, 9.2, 9.8], "RPBE": [-0.9, 0.26, 10.3, 10.8, 11.2], "bonds_at_the_saddle": "C–C 1.86 Å", "log10_prefactor": 13.1}, {"step": "CH3CHC* → CH3CC* + H*", "times": "2", "rev-vdW-DF2": [-0.17, 0.75, 6.9, 8.1, 9.0], "r²SCAN+rVV10": [-0.23, 0.76, 6.8, 8.0, 8.9], "optB88-vdW": [0.8, 6.4, 7.7, 8.6], "RPBE": [-0.1, 0.79, 6.5, 7.8, 8.7], "bonds_at_the_saddle": "C–H 1.44 Å", "log10_prefactor": 14.7}, {"step": "CH3CN* → CH2CN* + H*", "times": "2", "rev-vdW-DF2": [0.4, 1.41, -0.6, 1.7, 3.4], "r²SCAN+rVV10": [0.47, 1.51, -1.7, 0.8, 2.6], "optB88-vdW": [0.41, 1.49, -1.6, 0.9, 2.7], "RPBE": [0.47, 1.51, -1.7, 0.8, 2.6], "bonds_at_the_saddle": "C–H 1.57 Å", "log10_prefactor": 14.1}, {"step": "CH2CN* → CN* + CH2*", "times": "2", "rev-vdW-DF2": [0.05, 1.08, 2.0, 4.0, 5.3], "r²SCAN+rVV10": [-0.21, 1.01, 2.7, 4.5, 5.8], "optB88-vdW": [0.16, 1.15, 1.3, 3.3, 4.8], "RPBE": [0.1, 1.05, 2.4, 4.2, 5.5], "bonds_at_the_saddle": "C–C 1.83 Å", "log10_prefactor": 13.4}, {"step": "CH3CC* → CH2CC* + H*", "times": "2", "rev-vdW-DF2": [0.12, 0.99, 3.4, 4.9, 6.0], "r²SCAN+rVV10": [0.1, 1.0, 3.2, 4.8, 5.9], "optB88-vdW": [0.16, 1.05, 2.7, 4.4, 5.5], "RPBE": [0.19, 1.15, 1.6, 3.5, 4.8], "bonds_at_the_saddle": "C–H 1.59 Å", "log10_prefactor": 13.6}, {"step": "CH2CC* → CHCC* + H*", "times": "2", "rev-vdW-DF2": [0.03, 0.83, 4.7, 6.0, 6.9], "r²SCAN+rVV10": [-0.09, 0.77, 5.3, 6.5, 7.3], "optB88-vdW": [0.1, 0.95, 3.4, 4.9, 6.0], "RPBE": [0.39, 1.12, 3.3, 4.6], "bonds_at_the_saddle": "C–H 1.62 Å", "log10_prefactor": 13.2}, {"step": "CHCC* → C2* + CH*", "times": "2", "rev-vdW-DF2": [-0.06, 0.77, 4.9, 6.3, 7.3], "r²SCAN+rVV10": [-0.04, 0.78, 4.9, 6.3, 7.2], "optB88-vdW": [-0.09, 0.81, 4.5, 6.0, 7.0], "RPBE": [-0.08, 0.68, 5.9, 7.2, 8.0], "bonds_at_the_saddle": "C–C 1.98 Å", "log10_prefactor": 13.1}, {"step": "C2H2* → CHC* + H*", "times": "2", "rev-vdW-DF2": [0.25, 1.17, 2.9, 4.8, 6.2], "r²SCAN+rVV10": [0.3, 1.26, 1.9, 4.0, 5.5], "optB88-vdW": [0.25, 1.21, 2.4, 4.5, 5.9], "RPBE": [0.32, 1.18, 2.8, 4.7, 6.2], "bonds_at_the_saddle": "C–H 1.58 Å", "log10_prefactor": 15.1}, {"step": "CHC* → C2* + H*", "times": "2", "rev-vdW-DF2": [0.28, 1.3, 0.7, 2.9, 4.5], "r²SCAN+rVV10": [0.32, 1.34, 0.3, 2.6, 4.2], "optB88-vdW": [0.27, 1.33, 0.4, 2.6, 4.2], "RPBE": [0.35, 1.34, 0.2, 2.5, 4.1], "bonds_at_the_saddle": "C–H 1.62 Å", "log10_prefactor": 14.3}, {"step": "CH2* → CH* + H*", "times": "2", "rev-vdW-DF2": [-0.65, 0.05, 12.9, 12.9, 12.9], "r²SCAN+rVV10": [-0.65, 0.06, 12.8, 12.8, 12.9], "optB88-vdW": [-0.65, 0.06, 12.7, 12.8, 12.8], "RPBE": [-0.62, 0.06, 12.8, 12.8, 12.9], "bonds_at_the_saddle": "C–H 1.50 Å", "log10_prefactor": 13.3}, {"step": "CH* → C* + H*", "times": "6", "rev-vdW-DF2": [0.9, 4.3, 5.9, 6.9], "r²SCAN+rVV10": [-0.25, 0.85, 4.9, 6.3, 7.3], "optB88-vdW": [-0.1, 0.95, 3.8, 5.4, 6.6], "RPBE": [0.11, 1.14, 1.8, 3.8, 5.2], "bonds_at_the_saddle": "C–H 1.53 Å", "log10_prefactor": 13.8}, {"step": "2 C* → C2*", "times": "2", "rev-vdW-DF2": [0.5, 1.68, -4.3, -1.2, 1.0], "r²SCAN+rVV10": [0.77, 1.94, -7.0, -3.5, -1.0], "optB88-vdW": [0.38, 1.67, -4.2], "RPBE": [0.2, 1.73, -4.9, -1.7, 0.6], "bonds_at_the_saddle": "C–C 2.00 Å", "log10_prefactor": 13.6}, {"step": "Co* → Co(s)", "times": "2", "note": "r²SCAN+rVV10's energy is left out, since the adatom's borrowed change with spin wouldn't cancel against the solid's own. That functional's simulation still uses it.", "reaction_energy_eV": {"rev-vdW-DF2": -0.96, "optB88-vdW": -0.91, "RPBE": -0.7}}, {"step": "2/9 Co(s) + Al* → 1/9 Co2Al9(s)", "times": "9", "reaction_energy_eV": {"rev-vdW-DF2": 0.15, "r²SCAN+rVV10": 0.2, "optB88-vdW": 0.17, "RPBE": -0.04}}, {"step": "H* + N* → NH*", "times": "2", "rev-vdW-DF2": [0.18, 1.57, -3.1, -0.2, 1.8], "r²SCAN+rVV10": [0.3, 1.77, -5.3, -2.0, 0.3], "optB88-vdW": [0.12, 1.55, -2.9, -0.1, 2.0], "RPBE": [0.02, 1.44, -1.8, 0.9, 2.8], "bonds_at_the_saddle": "N–H 1.56 Å", "log10_prefactor": 13.6}, {"step": "NH* + C* → CNH*", "times": "2", "rev-vdW-DF2": [0.39, 1.52, -2.9, -0.1, 1.9], "r²SCAN+rVV10": [0.46, 1.62, -4.0, -1.0], "optB88-vdW": [0.42, 1.52, -3.0, -0.1, 1.8], "RPBE": [0.03, 1.48, -2.5, 0.2, 2.1], "bonds_at_the_saddle": "C–N 1.83 Å", "log10_prefactor": 13.2}, {"step": "CNH* → CN* + H*", "times": "2", "rev-vdW-DF2": [-0.46, 0.62, 8.1, 9.0, 9.6], "r²SCAN+rVV10": [-0.54, 0.67, 7.5, 8.5, 9.3], "optB88-vdW": [-0.48, 0.63, 8.0, 8.9, 9.6], "RPBE": [-0.39, 0.62, 8.1, 9.0, 9.6], "bonds_at_the_saddle": "N–H 1.44 Å", "log10_prefactor": 14.4}, {"step": "2 H* → H2*, with no saddle by assumption", "times": "17", "note": "Many starts of H2* fell apart as they relaxed on the learned potential PET-MAD, so the simulation lets it split and rejoin with no saddle, beside any path that has one. DFT didn't test that.", "reaction_energy_eV": {"rev-vdW-DF2": 1.43, "r²SCAN+rVV10": 1.67, "optB88-vdW": 1.3, "RPBE": 1.2}}, {"step": "H2* → H2(g)", "times": "17", "rev-vdW-DF2": [0.04, 0.04, 11.6, 11.5, 11.4], "r²SCAN+rVV10": [0.04, 0.04, 11.7, 11.6, 11.5], "optB88-vdW": [0.05, 0.05, 11.5, 11.4, 11.3], "RPBE": [0.0, 0.0, 12.1, 11.9, 11.8], "log10_prefactor": 11.9}]}, {"dose": "Al(CH3)3", "sum": "16 Al(s) + 2 Al(iPr-amd)* + 11 Al(CH3)3(g) + 6 C2* + 4 CN* → 2 AlH2(iPr-amd)(g) + 27 Al(CH3)* + 4 HCN(g) + 6 CHCC* + 2 H2(g)", "steps": [{"step": "Al(CH3)3(g) → Al(CH3)3*", "times": "11", "rev-vdW-DF2": [-1.33, 0.0, 5.0, 4.9, 4.9], "r²SCAN+rVV10": [-1.7, 0.0, 5.0, 4.9, 4.9], "optB88-vdW": [-1.21, 0.0, 5.0, 4.9, 4.9], "RPBE": [-0.18, 0.0, 0.6, 0.4, 0.4]}, {"step": "Al(CH3)3* → Al(CH3)2* + CH3*, with no saddle by assumption", "times": "11", "note": "Many starts of Al(CH3)3* fell apart as they relaxed on the learned potential PET-MAD, so the simulation lets it split and rejoin with no saddle, beside any path that has one. DFT didn't test that.", "reaction_energy_eV": {"rev-vdW-DF2": -0.59, "r²SCAN+rVV10": -0.49, "optB88-vdW": -0.59, "RPBE": -0.69}}, {"step": "Al(CH3)2* → Al(CH3)* + CH3*", "times": "11", "note": "Its lowest proposed path had no saddle. Any further barrier is the height of a pose on that path over the lowest one.", "rev-vdW-DF2": [-0.71, 0.0, 13.0, 12.8, 12.6], "r²SCAN+rVV10": [-0.95, 0.0, 13.0, 13.1, 13.1], "optB88-vdW": [-0.56, 0.0, 12.2, 12.0, 11.9], "RPBE": [-0.51, 0.0, 11.5, 11.5, 11.5], "log10_prefactor": 12.8}, {"step": "CH3* → CH2* + H*", "times": "6", "rev-vdW-DF2": [-0.11, 0.39, 9.9, 10.5, 10.9], "r²SCAN+rVV10": [-0.19, 0.43, 9.5, 10.2, 10.6], "optB88-vdW": [-0.01, 0.43, 9.4, 10.1, 10.6], "RPBE": [-0.02, 0.44, 9.4, 10.1, 10.5], "bonds_at_the_saddle": "C–H 1.72 Å", "log10_prefactor": 13.9}, {"step": "CH2* → CH* + H*", "times": "6", "values": "as above"}, {"step": "Al(iPr-amd)* + H* → AlH(iPr-amd)*", "times": "2", "rev-vdW-DF2": [0.04, 0.09, 12.1, 12.3, 12.4], "r²SCAN+rVV10": [0.01, 0.08, 12.4, 12.5, 12.6], "optB88-vdW": [0.01, 0.08, 12.3, 12.5, 12.6], "RPBE": [0.04, 0.1, 12.0, 12.2, 12.4], "bonds_at_the_saddle": "Al–H 2.39 Å", "log10_prefactor": 13.0}, {"step": "AlH(iPr-amd)* + H* → AlH2(iPr-amd)*", "times": "2", "rev-vdW-DF2": [0.07, 0.1, 12.0, 12.3, 12.5], "r²SCAN+rVV10": [0.05, 0.1, 12.2, 12.4, 12.6], "optB88-vdW": [0.04, 0.1, 12.3, 12.5, 12.6], "RPBE": [0.06, 0.1, 12.1, 12.3, 12.5], "bonds_at_the_saddle": "Al–H 2.33 Å", "log10_prefactor": 13.2}, {"step": "AlH2(iPr-amd)* → AlH2(iPr-amd)(g)", "times": "2", "rev-vdW-DF2": [3.93, 3.93, -23.1, -16.0, -11.0], "r²SCAN+rVV10": [4.45, 4.45, -28.7, -20.6, -14.9], "optB88-vdW": [3.86, 3.86, -22.4, -15.4, -10.4], "RPBE": [2.53, 2.53, -8.3, -3.7, -0.5], "log10_prefactor": 18.5}, {"step": "CN* + H* → HCN*", "times": "4", "rev-vdW-DF2": [0.03, 1.0, 2.5, 4.3, 5.7], "r²SCAN+rVV10": [0.03, 1.07, 1.7, 3.7, 5.1], "optB88-vdW": [0.02, 1.03, 2.2, 4.1, 5.4], "RPBE": [0.11, 0.99, 2.5, 4.4, 5.7], "bonds_at_the_saddle": "C–H 1.41 Å", "log10_prefactor": 13.1}, {"step": "HCN* → HCN(g)", "times": "4", "rev-vdW-DF2": [2.29, 2.29, -6.8, -2.6, 0.3], "r²SCAN+rVV10": [2.67, 2.67, -10.8, -5.9, -2.5], "optB88-vdW": [2.17, 2.17, -5.5, -1.6, 1.2], "RPBE": [1.47, 1.47, 1.9, 4.6, 6.4], "log10_prefactor": 17.5}, {"step": "C2* + CH* → CHCC*", "times": "6", "rev-vdW-DF2": [0.06, 0.84, 3.8, 5.3, 6.4], "r²SCAN+rVV10": [0.04, 0.82, 3.9, 5.4, 6.5], "optB88-vdW": [0.09, 0.9, 3.1, 4.7, 5.9], "RPBE": [0.08, 0.76, 4.6, 6.0, 7.0], "bonds_at_the_saddle": "C–C 1.98 Å", "log10_prefactor": 12.7}, {"step": "Al(s) → Al*", "times": "16", "reaction_energy_eV": {"rev-vdW-DF2": -0.56, "r²SCAN+rVV10": -0.54, "optB88-vdW": -0.6, "RPBE": -0.34}}, {"step": "Al* + CH3* → Al(CH3)*", "times": "16", "rev-vdW-DF2": [-0.53, 0.76, 5.1, 6.6, 7.6], "r²SCAN+rVV10": [-0.5, 0.88, 3.8, 5.5, 6.6], "optB88-vdW": [-0.64, 0.72, 5.5, 6.9, 7.8], "RPBE": [-0.96, 0.7, 5.8, 7.1, 8.0], "bonds_at_the_saddle": "Al–C 2.38 Å", "log10_prefactor": 13.2}, {"step": "2 H* → H2*, with no saddle by assumption", "times": "2", "values": "as above"}, {"step": "H2* → H2(g)", "times": "2", "values": "as above"}]}, {"dose": "H2", "sum": "27 Al(CH3)* + 6 CHCC* + 57/2 H2(g) → 16 Al(s) + 11 Al* + 6 CH3CHCH2(g) + 27 CH4(g)", "steps": [{"step": "H2(g) → H2*", "times": "57/2", "rev-vdW-DF2": [-0.04, 0.0, 5.8, 5.7, 5.7], "r²SCAN+rVV10": [-0.04, 0.0, 5.8, 5.7, 5.7], "optB88-vdW": [-0.05, 0.0, 5.8, 5.7, 5.7], "RPBE": [0.0, 0.0, 5.8, 5.7, 5.7]}, {"step": "Al(CH3)* → Al* + CH3*", "times": "27", "rev-vdW-DF2": [0.53, 1.29, 0.8, 2.4], "r²SCAN+rVV10": [0.5, 1.38, -2.5, 0.0, 1.7], "optB88-vdW": [0.64, 1.37, -2.4, 0.1, 1.8], "RPBE": [0.96, 1.66, -5.5, -2.5, -0.4], "bonds_at_the_saddle": "Al–C 2.38 Å", "log10_prefactor": 12.1}, {"step": "H2* → 2 H*, with no saddle by assumption", "times": "57/2", "note": "Many starts of H2* fell apart as they relaxed on the learned potential PET-MAD, so the simulation lets it split and rejoin with no saddle, beside any path that has one. DFT didn't test that.", "reaction_energy_eV": {"rev-vdW-DF2": -1.43, "r²SCAN+rVV10": -1.67, "optB88-vdW": -1.3, "RPBE": -1.2}}, {"step": "CHCC* + H* → CH2CC*", "times": "6", "rev-vdW-DF2": [-0.03, 0.8, 4.1, 5.7, 6.7], "r²SCAN+rVV10": [0.09, 0.86, 3.5, 5.1, 6.3], "optB88-vdW": [-0.1, 0.85, 3.6, 5.2, 6.3], "RPBE": [-0.39, 0.74, 4.8, 6.2, 7.2], "bonds_at_the_saddle": "C–H 1.62 Å", "log10_prefactor": 12.7}, {"step": "CH2CC* + H* → CH3CC*", "times": "6", "rev-vdW-DF2": [-0.12, 0.87, 3.2, 4.8, 5.9], "r²SCAN+rVV10": [-0.1, 0.9, 2.9, 4.5, 5.7], "optB88-vdW": [-0.16, 0.89, 3.1, 4.7, 5.8], "RPBE": [-0.19, 0.97, 2.2, 4.0, 5.2], "bonds_at_the_saddle": "C–H 1.59 Å", "log10_prefactor": 12.5}, {"step": "CH3CC* + H* → CH3CHC*", "times": "6", "rev-vdW-DF2": [0.17, 0.92, 3.1, 4.8, 6.0], "r²SCAN+rVV10": [0.23, 0.99, 2.3, 4.2, 5.5], "optB88-vdW": [0.93, 3.0, 4.7, 6.0], "RPBE": [0.1, 0.89, 3.4, 5.1, 6.3], "bonds_at_the_saddle": "C–H 1.44 Å", "log10_prefactor": 12.9}, {"step": "CH3CHC* + H* → CH3CHCH*", "times": "6", "rev-vdW-DF2": [0.48, 0.83, 4.3, 5.8, 7.0], "r²SCAN+rVV10": [0.59, 0.96, 2.9, 4.7, 6.0], "optB88-vdW": [0.43, 0.79, 4.7, 6.2, 7.3], "RPBE": [0.44, 0.75, 5.1, 6.5, 7.6], "bonds_at_the_saddle": "C–H 1.56 Å", "log10_prefactor": 13.2}, {"step": "CH3CHCH* + H* → CH3CHCH2*", "times": "6", "rev-vdW-DF2": [0.23, 0.5, 7.5, 8.5, 9.1], "r²SCAN+rVV10": [0.25, 0.52, 7.3, 8.3, 9.0], "optB88-vdW": [0.21, 0.52, 7.3, 8.3, 9.0], "RPBE": [0.21, 0.52, 7.3, 8.3, 9.1], "bonds_at_the_saddle": "C–H 1.68 Å", "log10_prefactor": 12.9}, {"step": "CH3CHCH2* → CH3CHCH2(g)", "times": "6", "rev-vdW-DF2": [1.39, 1.39, 3.3, 5.8, 7.6], "r²SCAN+rVV10": [1.67, 1.67, 0.3, 3.4, 5.5], "optB88-vdW": [1.25, 1.25, 4.8, 7.0, 8.6], "RPBE": [0.44, 0.44, 13.0, 13.1, 13.1], "log10_prefactor": 18.0}, {"step": "CH3* + H* → CH4*", "times": "27", "rev-vdW-DF2": [0.46, 1.06, 2.0, 4.1, 5.6], "r²SCAN+rVV10": [0.7, 1.21, 0.3, 2.7, 4.4], "optB88-vdW": [0.29, 1.0, 2.6, 4.6, 6.0], "RPBE": [-0.03, 0.9, 3.7, 5.5, 6.7], "bonds_at_the_saddle": "C–H 1.51 Å", "log10_prefactor": 13.4}, {"step": "CH4* → CH4(g)", "times": "27", "rev-vdW-DF2": [0.12, 0.12, 11.6, 11.6, 11.6], "r²SCAN+rVV10": [11.5, 11.5, 11.5], "optB88-vdW": [0.15, 0.15, 11.2, 11.3, 11.3], "RPBE": [-0.05, 0.0, 13.0, 13.1, 12.8], "log10_prefactor": 12.6}, {"step": "Al* → Al(s)", "times": "16", "reaction_energy_eV": {"rev-vdW-DF2": 0.56, "r²SCAN+rVV10": 0.54, "optB88-vdW": 0.6, "RPBE": 0.34}}]}]}, "competing_reactions": {"fastest_steps_of_each_reactant_and_ligand": {"Co(iPr-amd)2*": [{"step": "Co(iPr-amd)2* → Co(CH3CH(CH2)NC(CH3)NCH(CH3)CH3)(iPr-amd)* + H*", "values": "as above"}, {"step": "Co(iPr-amd)2* → Co(iPr-amd)* + iPr-amd*", "note": "Its top is the highest of several saddles.", "rev-vdW-DF2": [-1.31, 0.62, 4.1, 5.2, 5.9], "r²SCAN+rVV10": [7.4, 7.9, 8.2], "optB88-vdW": [-1.06, 0.81, 2.1, 3.5, 4.5], "RPBE": [-0.94, 1.41, -4.3, -1.8, 0.0], "bonds_at_the_saddle": "Co–N 2.64 Å", "log10_prefactor": 10.6}, {"step": "Co(iPr-amd)2* → Co(iPr-amd)2(g)", "rev-vdW-DF2": [2.75, 2.75, -8.0, -2.9, 0.6], "r²SCAN+rVV10": [2.15, 2.15, -1.6, 2.4, 5.1], "optB88-vdW": [2.95, 2.95, -10.2, -4.7, -0.9], "RPBE": [-0.74, 0.0, 13.0, 13.1, 13.1], "log10_prefactor": 21.3}], "Al(CH3)3*": [{"step": "Al(CH3)3* → Al(CH3)2* + CH3*", "note": "Its top is the highest of several saddles.", "rev-vdW-DF2": [-0.59, 0.06, 11.9, 12.0, 12.0], "r²SCAN+rVV10": [-0.49, 0.08, 11.6, 11.8, 11.8], "optB88-vdW": [-0.59, 0.08, 11.6, 11.7, 11.8], "RPBE": [-0.69, 0.09, 11.5, 11.7, 11.8], "bonds_at_the_saddle": "Al–C 2.30 Å", "log10_prefactor": 12.5}, {"step": "Al(CH3)3* → Al(CH3)3(g)", "rev-vdW-DF2": [1.33, 1.33, 5.2, 7.5, 9.0], "r²SCAN+rVV10": [1.7, 1.7, 1.2, 4.2, 6.3], "optB88-vdW": [1.21, 1.21, 6.4, 8.5, 9.9], "RPBE": [0.18, 0.18, 13.0, 13.1, 13.1], "log10_prefactor": 19.1}], "H2*": [{"step": "H2* → H2(g)", "values": "as above"}, {"step": "H2* → 2 H*", "rev-vdW-DF2": [-1.43, 0.07, 10.5, 10.5, 10.6], "r²SCAN+rVV10": [-1.67, 0.01, 11.1, 11.1, 11.1], "optB88-vdW": [-1.3, 0.08, 10.3, 10.4, 10.5], "RPBE": [-1.2, 0.15, 9.6, 9.8, 10.0], "bonds_at_the_saddle": "H–H 0.76 Å", "log10_prefactor": 11.1}], "iPr-amd*": [{"step": "iPr-amd* → CH3CH(CH2)NC(CH3)NCH(CH3)CH3* + H*", "rev-vdW-DF2": [-0.71, 0.37, 10.4, 10.9, 11.3], "r²SCAN+rVV10": [-0.93, 0.28, 11.4, 11.7, 11.9], "optB88-vdW": [-0.59, 0.47, 9.4, 10.0, 10.5], "RPBE": [-0.55, 0.43, 9.7, 10.3, 10.7], "bonds_at_the_saddle": "C–H 1.45 Å", "log10_prefactor": 14.1}], "CH3*": [{"step": "CH3* → CH2* + H*", "values": "as above"}, {"step": "CH3* → CH3(g)", "rev-vdW-DF2": [2.3, 2.3, -7.2, -3.0, -0.2], "r²SCAN+rVV10": [2.32, 2.32, -7.3, -3.2, -0.3], "optB88-vdW": [2.18, 2.18, -5.8, -1.9, 0.8], "RPBE": [1.69, 1.69, -0.7, 2.3, 4.4], "log10_prefactor": 17.2}]}, "the_precursor_alone": {"about": "One dose and purge of the precursor on the clean face at 400 °C, in rev-vdW-DF2's simulation.", "gases_given_off_less_taken_up_per_nm2": {"H2(g)": 7.7, "CH3CN(g)": 0.91, "Co(iPr-amd)2(g)": -0.53, "HCN(g)": 0.05}, "left_on_each_nm2": {"C2*": 2.2, "CN*": 1.2, "C*": 1.0, "Co*": 0.21}, "one_of_its_routes": "Co(iPr-amd)2(g) → Co(s) + 2 CH3CN(g) + 14 H2(g) + 4 C2* + 2 CN* + 2 C*", "steps": [{"step": "Co(iPr-amd)2(g) → Co(iPr-amd)2*", "values": "as above"}, {"step": "Co(iPr-amd)2* → Co(CH3CH(CH2)NC(CH3)NCH(CH3)CH3)(iPr-amd)* + H*", "values": "as above"}, {"step": "Co(CH3CH(CH2)NC(CH3)NCH(CH3)CH3)(iPr-amd)* → Co(iPr-amd)* + CH3CH(CH2)NC(CH3)NCH(CH3)CH3*", "values": "as above"}, {"step": "Co(iPr-amd)* → Co* + iPr-amd*", "values": "as above"}, {"step": "iPr-amd* → CH3CH(CH2)NC(CH3)NCH(CH3)CH3* + H*", "values": "as above"}, {"step": "CH3CH(CH2)NC(CH3)NCH(CH3)CH3* → CH3CH(CH)NC(CH3)NCH(CH3)CH3* + H*", "times": "2", "values": "as above"}, {"step": "CH3CH(CH)NC(CH3)NCH(CH3)CH3* → CH3CH(CH3)NC(CH3)N* + CH3CHCH*", "times": "2", "values": "as above"}, {"step": "CH3CH(CH3)NC(CH3)N* → CH3CH(CH2)NC(CH3)N* + H*", "times": "2", "values": "as above"}, {"step": "CH3CH(CH2)NC(CH3)N* → CH3C(N)NCH(CH2)CH2* + H*", "times": "2", "values": "as above"}, {"step": "CH3C(N)NCH(CH2)CH2* → CH3C(N)NCH(CH)CH2* + H*", "times": "2", "values": "as above"}, {"step": "CH3C(N)NCH(CH)CH2* → CH3C(N)N* + CH2CHCH*", "times": "2", "values": "as above"}, {"step": "CH3C(N)N* → CH3CN* + N*", "times": "2", "values": "as above"}, {"step": "CH2CHCH* → CHCHCH* + H*", "times": "2", "values": "as above"}, {"step": "CH3CHCH* → CH3CHC* + H*", "times": "2", "values": "as above"}, {"step": "CHCHCH* → C2H2* + CH*", "times": "2", "values": "as above"}, {"step": "CH3CHC* → CH3CC* + H*", "times": "2", "values": "as above"}, {"step": "CH3CC* → CH2CC* + H*", "times": "2", "values": "as above"}, {"step": "CH2CC* → CHCC* + H*", "times": "2", "values": "as above"}, {"step": "CH3CN* → CH3CN(g)", "times": "2", "rev-vdW-DF2": [2.17, 2.17, -5.2, -1.4, 1.4], "r²SCAN+rVV10": [2.52, 2.52, -9.0, -4.4, -1.3], "optB88-vdW": [2.06, 2.06, -4.2, -0.5, 2.1], "RPBE": [1.17, 1.17, 5.4, 7.4, 8.8], "log10_prefactor": 17.7}, {"step": "CHCC* → C2* + CH*", "times": "2", "values": "as above"}, {"step": "C2H2* → CHC* + H*", "times": "2", "values": "as above"}, {"step": "CHC* → C2* + H*", "times": "2", "values": "as above"}, {"step": "CH* → C* + H*", "times": "4", "values": "as above"}, {"step": "C* + N* → CN*", "times": "2", "rev-vdW-DF2": [0.11, 2.07, -8.5, -4.7, -2.0], "r²SCAN+rVV10": [0.22, 2.3, -11.0, -6.7, -3.7], "optB88-vdW": [0.06, 2.01, -7.9, -4.2, -1.6], "RPBE": [-0.34, 1.9, -6.7, -3.2, -0.8], "bonds_at_the_saddle": "C–N 1.89 Å", "log10_prefactor": 13.5}, {"step": "2 H* → H2*, with no saddle by assumption", "times": "14", "values": "as above"}, {"step": "H2* → H2(g)", "times": "14", "values": "as above"}, {"step": "Co* → Co(s)", "values": "as above"}]}, "by_thermodynamics": {"about": "Each reactant's most favourable overall reaction by itself or with the film, whatever its rate, among the calculated solids and this network's gases, by rev-vdW-DF2's free energy at 300 °C.", "Co(iPr-amd)2": {"reaction": "4 CoAl(s) + Co(iPr-amd)2(g) → 4 AlN(s) + 5 Co(s) + 15/2 C(s) + 17/2 CH4(g)", "electronic energy, and free energy at 200, 300 and 400 °C with each gas at 1 bar, in eV": {"rev-vdW-DF2": [-12.08, -17.25, -18.17, -19.05], "r²SCAN+rVV10": [-13.03, -18.2, -19.11, -20.0], "optB88-vdW": [-12.96, -18.13, -19.04, -19.93], "RPBE": [-10.82, -15.99, -16.9, -17.79]}, "agreement": "The functionals agree on the sign at 300 °C, where they differ by up to 2.21 eV, or 12% of its mean size."}, "Al(CH3)3": {"reaction": "Al(CH3)3(g) → 1/4 Al4C3(s) + 9/4 CH4(g)", "electronic energy, and free energy at 200, 300 and 400 °C with each gas at 1 bar, in eV": {"rev-vdW-DF2": [-1.58, -1.92, -1.98, -2.05], "r²SCAN+rVV10": [-1.71, -2.04, -2.11, -2.17], "optB88-vdW": [-1.54, -1.87, -1.94, -2.01], "RPBE": [-1.28, -1.62, -1.69, -1.75]}, "agreement": "The functionals agree on the sign at 300 °C, where they differ by up to 0.42 eV, or 22% of its mean size."}, "H2": "none"}, "decomposition_in_the_gas": {"method": "Single points in Gaussian bases in our DFT code, on PBE0-D3(BJ) structures, for the single steps that a search with the learned potential OrbMol-v2 found likeliest. Saddles have transition-state theory's rates, and bonds that break without one a ceiling, from rejoining at every collision. The rates are for 10 Pa of the vapour in 100 Pa of N2, and are forward ones alone, so less is lost where the products rejoin. Surfaces, chains and routes of several steps aren't counted, and can be far faster. Against 5 measured rates of silanes' and aluminium alkyls' eliminations at high pressure, the rates were off by a mean factor of 18.1 in ωB97M-V, 19.8 in PBE0-D3(BJ) and 86.0 in r²SCAN-D4. As free-energy barriers, in ωB97M-V, 8 differences between them of over 0.2 eV (0.68 on average) were 29% off, and 100% had the right sign. So ωB97M-V missed our pass mark (tenfold, with differences under 50% off and 85% right in sign). No transition metal's rate was checked, nor the slowing at low pressure. These rates aren't in the simulation.", "Co(iPr-amd)2": {"fastest_at_400_°C": "Co(iPr-amd)2 → CoH(iPr-amd) + CH3CH(CH3)NC(CH3)NC(CH3)CH3", "log10 of the calculated channels' forward rate per second at 200, 300 and 400 °C": {"ωB97M-V": [-5.5, -2.3, 0.0], "PBE0-D3(BJ)": [-6.2, -1.9, 0.3], "r²SCAN-D4": [-5.7, -0.9, 1.3], "ωB97M(2)": [-6.5, -2.5, -0.1]}}, "Al(CH3)3": {"fastest_at_400_°C": "Al(CH3)3 → Al(CH3)2 + CH3", "log10 of a ceiling on the calculated channels' forward rate per second at 200, 300 and 400 °C": {"ωB97M-V": [-21.6, -14.8, -9.9], "PBE0-D3(BJ)": [-18.9, -12.6, -8.1], "r²SCAN-D4": [-17.6, -11.4, -7.1], "ωB97M(2)": [-21.1, -14.3, -9.6], "CCSD(T)": [-20.3, -13.7, -9.0]}}, "H2": {"fastest_at_400_°C": "H2 → 2 H", "log10 of a ceiling on the calculated channels' forward rate per second at 200, 300 and 400 °C": {"ωB97M-V": [-39.8, -31.6, -25.8], "PBE0-D3(BJ)": [-38.0, -30.1, -24.5], "r²SCAN-D4": [-39.4, -31.3, -25.6], "ωB97M(2)": [-39.8, -31.6, -25.8], "CCSD(T)": [-40.2, -31.9, -26.1]}}}}, "simulated_growth": {"about": "Simulated every 25 °C. Growth is the metal's atoms a nm² in the last cycle, and counts from 0.15. It's unlimited, as in chemical vapour deposition, if it's over 30 or if a dose of the precursor by itself still deposits over a quarter as much after 200 to 1,900 s of it, on the shared steps, which lack any traps or routes that this cycle's add. That deposit may then still be changing, by tenfold or more. What one reactant deposits otherwise is named at about that share, and etching is a net loss of the metal. Such rates assume an endless supply of gas. Self-limited growth needn't be saturated, since the cycle may clear the residues that stop a reactant by itself. A window is where growth is self-limited, the metal's share of the deposit is within 9 at.% of the film's, the precursor doesn't go on depositing with its residues, and no foreign solid is named. One is named only if it's favoured at the end of every dose (in unlimited growth, of the precursor's), among the elements and the incomplete set of compounds, nearly all binary, that were calculated. The face also has to hold over one atom a nm² of each of its foreign elements, even if only in whole ligands, so a solid may be favoured within a window too. Of several, the one that gains most for each of its atoms is named, though another may be more stable. All four functionals put every checked deposition from a halide, a carbonyl or RuO4 too far uphill, by about half of its enthalpy's mean size, so a lack of growth, or etching, may be false even where they agree.", "doubt": "As the precursor lands, a ligand already lets go of much of its hold on the metal, so its binding includes that, and its first barriers aren't those of the whole molecule. Whether a search finds such a form is partly chance, and can make similar precursors' binding differ by over 2 eV. The precursor's carbon has no sink in the model's main runs, so any that stays shuts the face, and limits the growth by assumption. A lack of deposition by the precursor alone, or a window's upper end, is therefore no sign that it's stable. In the other limit, if its carbon can also become graphite with no barrier, which may be too easy, the precursor alone first goes on depositing at 475 °C in rev-vdW-DF2. Only bare C atoms and chains become graphite, so any other fragments can jam the face, and delay that by over 100 K. Each functional takes free Co(iPr-amd)2 at its own lowest spin, with 1 unpaired electron in rev-vdW-DF2, but 3 in r²SCAN+rVV10 and 3 in RPBE. On the face they all began from rev-vdW-DF2's spin, so one that favours another may bind it too weakly, by up to several tenths of an eV.", "rev-vdW-DF2": {"outcomes": {"50 to 175 °C": "no growth of CoAl, with solid AlN favoured", "200 °C": "self-limited growth, off the film's composition, with solid AlN favoured", "225 to 300 °C": "the cycles deposit an excess of the co-reactant's metal, with solid Al4C3 favoured", "325 to 350 °C": "self-limited growth, off the film's composition, with solid Al4C3 favoured", "375 °C": "growth, off the film's composition, with solid Al4C3 favoured; the co-reactant by itself, from the clean face, goes on depositing its own metal", "400 to 450 °C": "growth, off the film's composition; the co-reactant by itself, from the clean face, goes on depositing its own metal", "475 to 650 °C": "the cycles deposit an excess of the co-reactant's metal, off the film's composition; the co-reactant by itself, from the clean face, goes on depositing its own metal"}, "°C": [100, 150, 200, 250, 300, 350, 400], "Co in a cycle": [0, 0.015, 0.24, 0.019, 0.093, 0.33, 0.5], "Al in a cycle": [0, 0.017, 2.4, 3.3, 4.7, 5.5, 7.0], "Co from the precursor alone, with no sink for its carbon": [0, 0, 0, 0, 0, 0, 0], "Co from the precursor alone, if its residues can form solids, and its carbon graphite, with no barrier": [0, 0.014, 0.0054, 0, 0, 0.008, 0.0084], "atoms from Al(CH3)3 alone, in one dose after a long exposure of the clean face": [0, 0, 0, 0, 0, 0, 1.6], "still_changing_in_the_last_cycle": "150 to 175 °C", "earlier_cycles_that_did_grow_where_the_last_doesn't,_if_ten_or_more": {"175 °C": 25}, "C left in broken ligands by its first dose": [13, 13, 12, 10, 8.7, 7.7, 6.6], "at_175_°C_where_the_cycles_give_no_growth": {"left_on_each_nm2": {"Al*": 14, "Al(CH3)*": 8.2, "H*": 4.4, "NH*": 2.4}}}, "r²SCAN+rVV10": {"outcomes": {"50 to 175 °C": "no growth of CoAl, with solid AlN favoured", "200 to 225 °C": "no growth of CoAl, with solid Al4C3 favoured", "250 to 400 °C": "the cycles deposit an excess of the co-reactant's metal, with solid Al4C3 favoured", "425 °C": "growth, off the film's composition, with solid Al4C3 favoured; the co-reactant by itself, from the clean face, goes on depositing its own metal", "450 to 500 °C": "growth, off the film's composition; the co-reactant by itself, from the clean face, goes on depositing its own metal", "525 to 650 °C": "the cycles deposit an excess of the co-reactant's metal, off the film's composition; the co-reactant by itself, from the clean face, goes on depositing its own metal"}, "°C": [100, 150, 200, 250, 300, 350, 400], "Co in a cycle": [0, 0, 0, 0, 0, 0], "Al in a cycle": [0, 0, 2.2, 3.1, 5.6, 6.6], "Co from the precursor alone, with no sink for its carbon": [0, 0, 0, 0, 0, 0, 0], "Co from the precursor alone, if its residues can form solids, and its carbon graphite, with no barrier": [0, 0, 0.0099, 0, 0, 0, 0], "atoms from Al(CH3)3 alone, in one dose after a long exposure of the clean face": [0, 0, 0, 0, 0, 0, 0.15], "still_changing_in_the_last_cycle": "200 °C", "C left in broken ligands by its first dose": [15, 13, 13, 12, 9.0, 7.3, 5.6], "at_225_°C_where_the_cycles_give_no_growth": {"left_on_each_nm2": {"Al*": 14, "Al(CH3)*": 6.6, "H*": 4.5, "C2H2*": 3.5}}}, "optB88-vdW": {"outcomes": {"50 to 200 °C": "no growth of CoAl, with solid AlN favoured", "225 °C": "self-limited growth, off the film's composition, with solid AlN favoured", "250 to 350 °C": "self-limited growth, off the film's composition, with solid Al4C3 favoured", "375 to 400 °C": "growth, off the film's composition, with solid Al4C3 favoured; the co-reactant by itself, from the clean face, goes on depositing its own metal", "425 to 450 °C": "growth, off the film's composition; the co-reactant by itself, from the clean face, goes on depositing its own metal", "475 to 650 °C": "the cycles deposit an excess of the co-reactant's metal, off the film's composition; the co-reactant by itself, from the clean face, goes on depositing its own metal"}, "°C": [100, 150, 200, 250, 300, 350, 400], "Co in a cycle": [0.007, 0.0073, 0.038, 0.29, 0.29, 0.42, 0.61], "Al in a cycle": [0.007, 0.0076, 0.18, 3.3, 4.1, 5.0, 6.9], "Co from the precursor alone, with no sink for its carbon": [0, 0, 0, 0, 0, 0, 0], "Co from the precursor alone, if its residues can form solids, and its carbon graphite, with no barrier": [0, 0.017, 0.0068, 0, 0, 0.0054, 0.024], "atoms from Al(CH3)3 alone, in one dose after a long exposure of the clean face": [0, 0, 0, 0, 0, 0, 2.2], "still_changing_in_the_last_cycle": "125 °C", "earlier_cycles_that_did_grow_where_the_last_doesn't,_if_ten_or_more": {"175 °C": 13, "200 °C": 18}, "C left in broken ligands by its first dose": [12, 13, 12, 8.7, 8.1, 7.6, 7.4], "at_200_°C_where_the_cycles_give_no_growth": {"left_on_each_nm2": {"Al*": 14, "Al(CH3)*": 8.4, "NH*": 4.2, "CN*": 1.2}, "most_limiting_step": "Al(CH3)* → Al* + CH3*, in the dose and purge of Al(CH3)3. Its barrier on the bare face is 1.37 eV. Made ten times faster both ways, it raises the growth a few cycles later from 0.038 to 0.19, the most of 44 tried that pile up no residue. Over the last 20 of 200 more cycles the mean growth is 0.2 with that haste, and 0.037 without."}}, "RPBE": {"outcomes": {"50 °C": "no growth of CoAl, with solid C favoured", "75 to 125 °C": "no growth of CoAl", "150 to 275 °C": "no growth of CoAl, with solid C favoured", "300 °C": "no growth of CoAl, with solid C favoured; the co-reactant by itself, from the clean face, goes on depositing its own metal", "325 to 425 °C": "the cycles deposit an excess of the co-reactant's metal, with solid C favoured; the co-reactant by itself, from the clean face, goes on depositing its own metal", "450 to 650 °C": "the cycles deposit an excess of the co-reactant's metal; the co-reactant by itself, from the clean face, goes on depositing its own metal"}, "°C": [100, 150, 200, 250, 300, 350, 400], "Co in a cycle": [0, 0, 0, 0, 0, 0, 0], "Al in a cycle": [0, 0, 0, 0.15, 0.92, 4.7, 10], "Co from the precursor alone, with no sink for its carbon": [0, 0, 0, 0, 0, 0, 0], "Co from the precursor alone, if its residues can form solids, and its carbon graphite, with no barrier": [0, 0, 0, 0, 0, 0, 0], "atoms from Al(CH3)3 alone, in one dose after a long exposure of the clean face": [0, 0, 0, 0, 0.23, 2.4, 8.9], "still_changing_in_the_last_cycle": "225 to 250 °C", "C left in broken ligands by its first dose": [0, 0, 0, 0, 0, 0, 0], "at_300_°C_where_the_cycles_give_no_growth": {"left_on_each_nm2": {"Al*": 13, "Al(CH3)*": 6.0, "C*": 0.19}}}, "rev-vdW-DF2, if every adsorbate crowds every other": {"50 to 175 °C": "no growth of CoAl, with solid AlN favoured", "200 to 250 °C": "no growth of CoAl, with solid C favoured", "275 to 650 °C": "no growth of CoAl"}}, "one_simulated_cycle": {"about": "Cycle 57 of rev-vdW-DF2's simulation at 325 °C, on each nm². Only the largest amounts are given.", "doses": [{"dose": "Co(iPr-amd)2", "gases_given_off_less_taken_up": {"H2(g)": 3.0, "Co(iPr-amd)2(g)": -0.23, "CH3CN(g)": 0.15, "HCN(g)": 0.0066}, "left_after_its_purge": {"Al*": 14, "AlH*": 4.7, "C2*": 3.0, "C*": 0.61, "CN*": 0.46, "CHC*": 0.23}, "change_in_solids": {"Al(s)": -0.34, "Co2Al9(s)": 0.11}}, {"dose": "Al(CH3)3", "gases_given_off_less_taken_up": {"H2(g)": 12, "Al(CH3)3(g)": -5.3, "HCN(g)": 0.52, "AlH2(iPr-amd)(g)": 0.11, "C2H2(g)": 0.043}, "left_after_its_purge": {"Al*": 14, "Al(CH3)*": 7.0, "CHCC*": 4.5, "CH2CC*": 0.84}, "change_in_solids": {"Al(s)": 3.1}}, {"dose": "H2", "gases_given_off_less_taken_up": {"H2(g)": -17, "CH4(g)": 9.9, "CH3CHCH2(g)": 2.1, "C2H4(g)": 0.82}, "left_after_its_purge": {"Al*": 14, "AlH*": 5.5, "C*": 2.8, "CHC*": 0.12, "H*": 0.098}, "change_in_solids": {"Al(s)": 1.4}}]}, "simulated_window_up_to_400_°C": {"rev-vdW-DF2": "none", "r²SCAN+rVV10": "none", "optB88-vdW": "none", "RPBE": "none", "agreement": "No functional has one.", "rev-vdW-DF2, if every adsorbate crowds every other": "none", "self-limited growth, without the window's other conditions": {"rev-vdW-DF2": "200 and 325 to 350 °C", "r²SCAN+rVV10": "none", "optB88-vdW": "225 to 350 °C", "RPBE": "none"}}}